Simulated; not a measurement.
{"material": "SnSe₂ on Mo₀.₂₅W₀.₇₅S₂", "family": "stacked monolayers of unlike semiconductors", "design": {"first": "Mo0.25W0.75S2", "second": "SnSe2"}, "what": "The band offsets of one monolayer on another. The barrier for an electron is the second sheet's conduction edge less the first's, and for a hole the first's valence edge less the second's. Where a sheet's two faces are of different elements, the one named last faces the other sheet. A polar sheet's free structure may be given either way up. No sheet's stability was tested. Structures are Cartesian, in Å.", "method": "Each free sheet is relaxed in r²SCAN+rVV10 within its structure type, after a rough relaxation in PBEsol. Its band edges against the vacuum are HSE06's, with r²SCAN's shift by spin–orbit coupling. A slightly strained common cell, relaxed in r²SCAN+rVV10, adds the dipole that joining makes. It stands for a twisted or incommensurate stack, on which the spacing and binding depend. The sheets' mixing of states and screening of each other are left out, as are excitons, and an alloy is one ordered cell. All is in VASP, without spin polarisation.", "check_against_measurements": {"summary": "No barrier for electrons was scored against a measurement in this family. Five between dichalcogenides of Mo, W or Pt were missed by 0.07 eV on average (Baranowski 2017, Li 2021, Catanzaro 2023, Zhao 2024, Zhang 2025). The one that was found for another sheet, from MoS₂ into BN, is converted from two measurements for holes that disagree (Xing 2020, Huberich 2026), and the calculation is 1.3 eV under their mean. The barrier for holes failed its check, mostly through doubtful measurements that it missed by up to 2.8 eV, as from WSe₂ into SnS₂ (Zribi 2019). It was 0.4 to 0.5 eV too small into BN from three dichalcogenides (Ulstrup 2019, Sushko 2020, Magorrian 2022), and 0.4 too large from MoSe₂ into PbI₂ (Xiao 2020). From WS₂ into GaS it is 0.97 eV, against 0.58 for stoichiometric GaS and 0.92 for a sulphur-poor film (Lu 2021). The least change below is a guess from those misses. No binding energy was checked.", "properties": {"barrier for electrons": {"bar": "unchecked", "least_change_taken_as_resolved": "0.6 eV"}}, "failed": {"barrier for holes": "an error in a change of 1.12 eV, against a bar of 0.35 and 1.07 for predicting no change, mostly through three doubtful measurements among nine"}}, "caution": "Some of these results are doubtful; see the notes after them.", "first": {"name": "Mo0.25W0.75S2", "formula": "MoW3S8", "structure_type": "trigonal prisms, with the metals ordered in a 2×2 cell", "edges_against_the_facing_vacuum_eV": {"r2SCAN": {"valence": -5.96, "conduction": -4.065}, "HSE06": {"valence": -6.17, "conduction": -3.912}, "HSE06_with_spin_orbit_shift": {"valence": -5.996, "conduction": -3.948}}, "edges_in_this_cell's_zone": ["K", "K"], "gap_eV": 2.048, "least_direct_gap_eV": 2.048, "vacuum_rise_from_far_to_facing_side_eV": -0.0, "before_relaxing": {"symbols": ["S", "Mo", "S", "S", "W", "S", "S", "W", "S", "S", "W", "S"], "cell": [[6.3142, 0.0, 0.0], [-3.1571, 5.468258, 0.0], [0.0, 0.0, 17.153204]], "positions": [[-0.0, 1.822753, 7.0], [0.0, 0.0, 8.576602], [-0.0, 1.822753, 10.153204], [-1.57855, 4.556881, 7.0], [-1.57855, 2.734129, 8.576602], [-1.57855, 4.556881, 10.153204], [3.1571, 1.822753, 7.0], [3.1571, 0.0, 8.576602], [3.1571, 1.822753, 10.153204], [1.57855, 4.556881, 7.0], [1.57855, 2.734129, 8.576602], [1.57855, 4.556881, 10.153204]]}, "relaxed": {"symbols": ["S", "Mo", "S", "S", "W", "S", "S", "W", "S", "S", "W", "S"], "cell": [[6.348721, 0.0, 0.0], [-3.17436, 5.498154, 0.0], [0.0, 0.0, 17.122658]], "positions": [[-0.0, 1.835131, 7.0], [-0.0, 0.0, 8.561329], [-0.0, 1.835131, 10.122658], [-1.58509, 4.580588, 7.0], [-1.58176, 2.752206, 8.561329], [-1.58509, 4.580588, 10.122658], [3.17436, 1.832718, 7.002283], [-0.0, 5.491895, 8.561329], [3.17436, 1.832718, 10.120376], [1.58509, 4.580588, 7.0], [1.58176, 2.752206, 8.561329], [1.58509, 4.580588, 10.122658]]}}, "second": {"name": "SnSe2", "formula": "SnSe2", "structure_type": "octahedra, like CdI₂", "edges_against_the_facing_vacuum_eV": {"r2SCAN": {"valence": -6.34, "conduction": -5.214}, "HSE06": {"valence": -6.574, "conduction": -5.08}, "HSE06_with_spin_orbit_shift": {"valence": -6.52, "conduction": -5.068}}, "edges_in_this_cell's_zone": ["Γ", "M"], "gap_eV": 1.452, "least_direct_gap_eV": 1.83, "vacuum_rise_from_far_to_facing_side_eV": -0.0, "before_relaxing": {"symbols": ["Se", "Sn", "Se"], "cell": [[3.7037, 0.0, 0.0], [-1.85185, 3.207498, 0.0], [0.0, 0.0, 16.922763]], "positions": [[-0.0, 2.138332, 7.0], [0.0, 0.0, 8.461381], [1.85185, 1.069166, 9.922763]]}, "relaxed": {"symbols": ["Se", "Sn", "Se"], "cell": [[3.819432, 0.0, 0.0], [-1.909716, 3.307725, 0.0], [0.0, 0.0, 17.158352]], "positions": [[-0.0, 2.20515, 7.0], [-0.0, 0.0, 8.579176], [1.909716, 1.102575, 10.158352]]}}, "alignment": "type II, with electrons in SnSe₂ and holes in Mo₀.₂₅W₀.₇₅S₂, 0.92 eV apart", "barriers_from_first_into_second_eV": {"electron": -1.129, "hole": 0.533}, "stack": {"principal_strains": [[-0.0044, -0.0044], [0.0045, 0.0045]], "spacing_A": 3.449, "rigid_binding_meV_per_A2": 15.11, "rise_of_second_sheet_by_the_dipole_eV": -0.009, "before_relaxing": {"symbols": ["S", "Mo", "S", "S", "W", "S", "S", "W", "S", "S", "W", "S", "S", "Mo", "S", "S", "W", "S", "S", "W", "S", "S", "W", "S", "S", "Mo", "S", "S", "W", "S", "S", "W", "S", "S", "W", "S", "S", "Mo", "S", "S", "W", "S", "S", "W", "S", "S", "W", "S", "S", "Mo", "S", "S", "W", "S", "S", "W", "S", "S", "W", "S", "S", "Mo", "S", "S", "W", "S", "S", "W", "S", "S", "W", "S", "S", "Mo", "S", "S", "W", "S", "S", "W", "S", "S", "W", "S", "Se", "Sn", "Se", "Se", "Sn", "Se", "Se", "Sn", "Se", "Se", "Sn", "Se", "Se", "Sn", "Se", "Se", "Sn", "Se", "Se", "Sn", "Se", "Se", "Sn", "Se", "Se", "Sn", "Se", "Se", "Sn", "Se", "Se", "Sn", "Se", "Se", "Sn", "Se", "Se", "Sn", "Se", "Se", "Sn", "Se", "Se", "Sn", "Se", "Se", "Sn", "Se", "Se", "Sn", "Se", "Se", "Sn", "Se", "Se", "Sn", "Se"], "cell": [[16.722992, 0.0, 0.0], [8.361496, 14.482537, 0.0], [0.0, 0.0, 23.62001]], "positions": [[15.530065, 11.032498, 7.0], [14.333993, 12.413603, 8.561329], [15.530065, 11.032498, 10.122658], [18.512382, 9.999393, 7.0], [17.318202, 11.373249, 8.561329], [18.512382, 9.999393, 10.122658], [13.139494, 8.96538, 7.002283], [17.913412, 8.280446, 8.561329], [13.139494, 8.96538, 10.120376], [16.126529, 7.933184, 7.0], [14.937362, 9.31138, 8.561329], [16.126529, 7.933184, 10.122658], [21.502563, 8.963564, 7.0], [20.30649, 10.344669, 8.561329], [21.502563, 8.963564, 10.122658], [7.761887, 7.930459, 7.0], [6.567707, 9.304315, 8.561329], [7.761887, 7.930459, 10.122658], [19.111991, 6.896447, 7.002283], [7.162917, 6.211512, 8.561329], [19.111991, 6.896447, 10.120376], [5.376034, 5.86425, 7.0], [4.186867, 7.242446, 8.561329], [5.376034, 5.86425, 10.122658], [10.752068, 6.89463, 7.0], [9.555995, 8.275735, 8.561329], [10.752068, 6.89463, 10.122658], [13.734384, 5.861525, 7.0], [12.540204, 7.235381, 8.561329], [13.734384, 5.861525, 10.122658], [8.361496, 4.827513, 7.002283], [13.135415, 4.142578, 8.561329], [8.361496, 4.827513, 10.120376], [11.348531, 3.795316, 7.0], [10.159364, 5.173513, 8.561329], [11.348531, 3.795316, 10.122658], [16.724565, 4.825696, 7.0], [15.528493, 6.206801, 8.561329], [16.724565, 4.825696, 10.122658], [2.983889, 3.792592, 7.0], [18.512702, 5.166447, 8.561329], [2.983889, 3.792592, 10.122658], [14.333994, 2.758579, 7.002283], [2.38492, 2.073645, 8.561329], [14.333994, 2.758579, 10.120376], [17.321029, 1.726383, 7.0], [16.131861, 3.104579, 8.561329], [17.321029, 1.726383, 10.122658], [5.97407, 2.756763, 7.0], [4.777998, 4.137868, 8.561329], [5.97407, 2.756763, 10.122658], [8.956386, 1.723658, 7.0], [7.762207, 3.097513, 8.561329], [8.956386, 1.723658, 10.122658], [3.583499, 0.689645, 7.002283], [8.357417, 0.004711, 8.561329], [3.583499, 0.689645, 10.120376], [14.932029, 14.139986, 7.0], [5.381366, 1.035645, 8.561329], [14.932029, 14.139986, 10.122658], [11.946567, 0.687829, 7.0], [10.750495, 2.068934, 8.561329], [11.946567, 0.687829, 10.122658], [23.290379, 14.137261, 7.0], [13.734704, 1.028579, 8.561329], [23.290379, 14.137261, 10.122658], [17.917492, 13.103248, 7.002283], [22.69141, 12.418314, 8.561329], [17.917492, 13.103248, 10.120376], [20.904527, 12.071052, 7.0], [19.715359, 13.449248, 8.561329], [20.904527, 12.071052, 10.122658], [9.557568, 13.101432, 7.0], [0.0, 0.0, 8.561329], [9.557568, 13.101432, 10.122658], [12.539884, 12.068327, 7.0], [11.345705, 13.442182, 8.561329], [12.539884, 12.068327, 10.122658], [7.166997, 11.034314, 7.002283], [11.940915, 10.34938, 8.561329], [7.166997, 11.034314, 10.120376], [10.154032, 10.002118, 7.0], [8.964864, 11.380314, 8.561329], [10.154032, 10.002118, 10.122658], [20.553622, 11.349502, 16.62001], [21.873858, 13.128059, 15.040834], [19.673464, 13.382139, 13.461658], [20.113543, 7.538308, 16.62001], [21.433779, 9.316865, 15.040834], [19.233386, 9.570945, 13.461658], [17.032992, 9.825025, 16.62001], [18.353228, 11.603582, 15.040834], [16.152834, 11.857661, 13.461658], [16.592913, 6.013831, 16.62001], [17.913149, 7.792388, 15.040834], [15.712756, 8.046467, 13.461658], [16.152835, 2.202637, 16.62001], [17.473071, 3.981194, 15.040834], [15.272677, 4.235273, 13.461658], [13.952441, 12.111741, 16.62001], [15.272677, 13.890298, 15.040834], [13.072283, 14.144378, 13.461658], [13.512362, 8.300547, 16.62001], [14.832598, 10.079104, 15.040834], [12.632204, 10.333184, 13.461658], [13.072283, 4.489353, 16.62001], [14.39252, 6.26791, 15.040834], [12.192126, 6.52199, 13.461658], [12.632205, 0.678159, 16.62001], [13.952441, 2.456716, 15.040834], [11.752047, 2.710796, 13.461658], [10.431811, 10.587263, 16.62001], [11.752047, 12.36582, 15.040834], [9.551653, 12.6199, 13.461658], [9.991732, 6.776069, 16.62001], [11.311968, 8.554627, 15.040834], [9.111575, 8.808706, 13.461658], [9.551654, 2.964876, 16.62001], [10.87189, 4.743433, 15.040834], [8.671496, 4.997512, 13.461658], [17.47307, 13.636218, 16.62001], [10.431811, 0.932239, 15.040834], [8.231417, 1.186318, 13.461658], [6.911181, 9.062786, 16.62001], [8.231417, 10.841343, 15.040834], [22.754016, 11.095423, 13.461658], [6.471102, 5.251592, 16.62001], [7.791338, 7.030149, 15.040834], [5.590945, 7.284229, 13.461658], [6.031024, 1.440398, 16.62001], [7.35126, 3.218955, 15.040834], [5.150866, 3.473035, 13.461658], [2.950472, 3.727114, 16.62001], [4.270708, 5.505671, 15.040834], [18.793307, 5.759751, 13.461658], [10.871889, 14.398457, 16.62001], [3.83063, 1.694478, 15.040834], [1.630236, 1.948557, 13.461658], [24.074252, 12.87398, 16.62001], [0.31, 0.17, 15.040834], [14.832599, 0.42408, 13.461658]]}, "relaxed": {"symbols": ["S", "Mo", "S", "S", "W", "S", "S", "W", "S", "S", "W", "S", "S", "Mo", "S", "S", "W", "S", "S", "W", "S", "S", "W", "S", "S", "Mo", "S", "S", "W", "S", "S", "W", "S", "S", "W", "S", "S", "Mo", "S", "S", "W", "S", "S", "W", "S", "S", "W", "S", "S", "Mo", "S", "S", "W", "S", "S", "W", "S", "S", "W", "S", "S", "Mo", "S", "S", "W", "S", "S", "W", "S", "S", "W", "S", "S", "Mo", "S", "S", "W", "S", "S", "W", "S", "S", "W", "S", "Se", "Sn", "Se", "Se", "Sn", "Se", "Se", "Sn", "Se", "Se", "Sn", "Se", "Se", "Sn", "Se", "Se", "Sn", "Se", "Se", "Sn", "Se", "Se", "Sn", "Se", "Se", "Sn", "Se", "Se", "Sn", "Se", "Se", "Sn", "Se", "Se", "Sn", "Se", "Se", "Sn", "Se", "Se", "Sn", "Se", "Se", "Sn", "Se", "Se", "Sn", "Se", "Se", "Sn", "Se", "Se", "Sn", "Se", "Se", "Sn", "Se"], "cell": [[16.722992, 0.0, 0.0], [8.361496, 14.482537, 0.0], [0.0, 0.0, 23.736636]], "positions": [[15.529357, 11.032817, 7.001727], [14.333697, 12.413694, 8.569682], [15.528324, 11.029429, 10.131876], [18.512644, 10.000179, 7.001236], [17.317022, 11.374363, 8.567732], [18.508424, 10.001032, 10.129618], [13.13873, 8.964003, 7.005338], [17.914199, 8.280686, 8.565196], [13.140622, 8.961578, 10.134669], [16.126416, 7.932581, 7.00033], [14.936627, 9.31036, 8.56654], [16.129168, 7.932462, 10.125045], [21.502645, 8.963744, 7.003052], [20.306171, 10.344874, 8.569288], [21.50173, 8.964011, 10.138776], [7.761829, 7.931684, 7.002768], [6.567393, 9.304607, 8.570391], [7.761311, 7.930582, 10.137128], [19.113672, 6.896577, 7.004509], [7.161623, 6.212161, 8.567851], [19.113663, 6.899994, 10.131665], [5.375187, 5.863902, 7.002591], [4.187966, 7.243017, 8.570173], [5.375161, 5.860599, 10.13615], [10.752107, 6.89566, 7.002839], [9.555367, 8.27643, 8.570105], [10.749009, 6.89623, 10.137139], [13.734292, 5.861285, 7.002767], [12.53991, 7.234133, 8.570619], [13.735241, 5.86192, 10.137866], [8.361222, 4.827809, 7.002552], [13.13611, 4.142879, 8.570347], [8.359613, 4.826402, 10.1232], [11.349794, 3.795283, 7.001918], [10.159309, 5.174139, 8.567083], [11.347446, 3.797512, 10.133434], [16.725264, 4.825362, 7.002215], [15.529023, 6.205953, 8.567546], [16.726703, 4.827286, 10.137083], [2.984903, 3.792376, 7.00328], [18.514363, 5.166967, 8.570125], [2.984726, 3.792273, 10.140109], [14.333124, 2.758212, 7.005533], [2.383673, 2.074324, 8.569524], [14.332638, 2.756196, 10.13558], [17.320517, 1.726446, 7.00141], [16.130457, 3.104802, 8.569551], [17.316898, 1.724882, 10.132136], [5.972835, 2.755614, 7.001778], [4.778072, 4.136636, 8.569391], [5.975426, 2.754404, 10.132909], [8.957351, 1.722893, 7.001415], [7.761929, 3.096478, 8.56522], [8.960777, 1.72601, 10.130706], [3.583445, 0.69089, 7.005174], [8.357384, 0.005377, 8.570022], [3.580989, 0.69222, 10.134377], [14.932157, 14.13973, 7.003089], [5.381126, 1.034163, 8.569936], [14.933796, 14.140077, 10.138683], [11.946423, 0.688463, 7.002978], [10.751951, 2.069793, 8.567898], [11.947037, 0.688554, 10.139009], [23.290451, 14.137013, 7.000693], [13.73459, 1.027564, 8.569], [23.292011, 14.132787, 10.128882], [17.917013, 13.104331, 7.005694], [22.691985, 12.416254, 8.567672], [17.915741, 13.104049, 10.136273], [20.904066, 12.071231, 7.002587], [19.715176, 13.449754, 8.571359], [20.904248, 12.070093, 10.138376], [9.557555, 13.102135, 7.0], [-0.000753, 0.000175, 8.563949], [9.556701, 13.105394, 10.125677], [12.539894, 12.068092, 7.002327], [11.346377, 13.443682, 8.567919], [12.539767, 12.069109, 10.137675], [7.167866, 11.033338, 7.004288], [11.941298, 10.348816, 8.570641], [7.171777, 11.034408, 10.131056], [10.154138, 10.001135, 7.002699], [8.966455, 11.380757, 8.566867], [10.155194, 10.003204, 10.138157], [20.55286, 11.349683, 16.735211], [21.871986, 13.128386, 15.160138], [19.673872, 13.382903, 13.57956], [20.114345, 7.536889, 16.735584], [21.432693, 9.316336, 15.159455], [19.237756, 9.568616, 13.585435], [17.033892, 9.825386, 16.735316], [18.353622, 11.60545, 15.160745], [16.156269, 11.860353, 13.583309], [16.592832, 6.014336, 16.735361], [17.914817, 7.791416, 15.161778], [15.709317, 8.048536, 13.588614], [16.154412, 2.20394, 16.735653], [17.473474, 3.981348, 15.16022], [15.271295, 4.234213, 13.580993], [13.95286, 12.111587, 16.73496], [15.272309, 13.889422, 15.160032], [13.07284, 14.143634, 13.581515], [13.510996, 8.30121, 16.735657], [14.832813, 10.079352, 15.161006], [12.630419, 10.335548, 13.580508], [13.071711, 4.48898, 16.734856], [14.391423, 6.267676, 15.161203], [12.194321, 6.522285, 13.581239], [12.632152, 0.677569, 16.736225], [13.952331, 2.456433, 15.160492], [11.752364, 2.70795, 13.582703], [10.431853, 10.586655, 16.736636], [11.753179, 12.364616, 15.160121], [9.55071, 12.615272, 13.587747], [9.992704, 6.776733, 16.73643], [11.311355, 8.555222, 15.160247], [9.111813, 8.806177, 13.580349], [9.551526, 2.963693, 16.735075], [10.871704, 4.743751, 15.161127], [8.67529, 4.998467, 13.588881], [17.473624, 13.63682, 16.735791], [10.432508, 0.931882, 15.160787], [8.226789, 1.18294, 13.584349], [6.91146, 9.063466, 16.734995], [8.232152, 10.840275, 15.160437], [22.750983, 11.096544, 13.582445], [6.471883, 5.251649, 16.734531], [7.792227, 7.031775, 15.160554], [5.59077, 7.286405, 13.581037], [6.02991, 1.441474, 16.734426], [7.350654, 3.218523, 15.160902], [5.148257, 3.477467, 13.582603], [2.950715, 3.727392, 16.736451], [4.270699, 5.504279, 15.160532], [18.790433, 5.755653, 13.581788], [10.8717, 14.397972, 16.73493], [3.828787, 1.694934, 15.160451], [1.635831, 1.947681, 13.582643], [24.073242, 12.874483, 16.734446], [0.309866, 0.170513, 15.162062], [14.832518, 0.429625, 13.585785]]}}, "notes_on_the_results": {"warnings": ["One barrier is too near zero for this method to settle the type of alignment."]}, "run_times": ["r²SCAN+rVV10 relaxation of a free sheet in VASP, on 5×5 k-points (12 atoms): 1,694 s on 16 vCPUs (AMD EPYC).", "r²SCAN and HSE06 bands of a free sheet in VASP, on 6×6 k-points (12 atoms): 238 s on 60 vCPUs (Intel Xeon).", "r²SCAN bands of a free sheet with spin–orbit coupling in VASP, on 6×6 k-points (12 atoms): 165 s on 60 vCPUs (Intel Xeon).", "r²SCAN+rVV10 relaxation of a free sheet in VASP, on 8×8 k-points (3 atoms): 211 s on 16 vCPUs (AMD EPYC).", "r²SCAN and HSE06 bands of a free sheet in VASP, on 12×12 k-points (3 atoms): 139 s on 16 vCPUs (Intel Xeon).", "r²SCAN bands of a free sheet with spin–orbit coupling in VASP, on 24×24 k-points (3 atoms): 206 s on 16 vCPUs (AMD EPYC).", "r²SCAN+rVV10 search for the stack's spacing in VASP, on 2×2 k-points (141 atoms): 6,155 s on 60 vCPUs (AMD EPYC).", "r²SCAN+rVV10 relaxation of the stack in VASP, on 2×2 k-points (141 atoms): 8,628 s on 60 vCPUs (AMD EPYC).", "r²SCAN+rVV10 energy and dipole of the stack in VASP, on 2×2 k-points (141 atoms): 4,995 s on 60 vCPUs (AMD EPYC).", "r²SCAN+rVV10 energy and dipole of the stack's lower sheet in VASP, on 2×2 k-points (84 atoms): 2,996 s on 60 vCPUs (AMD EPYC).", "r²SCAN+rVV10 energy and dipole of the stack's upper sheet in VASP, on 2×2 k-points (57 atoms): 989 s on 60 vCPUs (Intel Xeon)."]}